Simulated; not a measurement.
{"step": "Ru(MeCp)2* → Ru(MeCp)* + (MeCp)*", "covered_by": "(MeCp)*, 2 in the cell, or 1.3 a nm²", "abbreviations": {"MeCp": "methylcyclopentadienyl, C6H7"}, "face": "Ru(0001)", "about": "Part of a network of reactions for the thermal atomic layer deposition of Ru on itself. The slab was cut from the crystal at rev-vdW-DF2's lattice (a = 2.711, c = 4.276 Å), and is 6.4 Å thick, with its lowest 50% of atoms held. In rev-vdW-DF2's tests of this slab with Cl, CO and an adatom, a finer k-mesh than the energies' moved an energy of adsorption by up to 0.01 eV (0.5%), a wider cell (where the site was the same) by 0.01 eV (0.6%), and more held layers by 0.07 eV (3.3%), where the percentages are of those energies' mean size.", "method": "Plane-wave PAW DFT in our DFT code. rev-vdW-DF2 made the structures and vibrations, from starts that learned potentials proposed, and r²SCAN+rVV10, optB88-vdW and RPBE are single points on those structures. optB88-vdW is close kin to rev-vdW-DF2, so their agreement shows little. RPBE has no dispersion, so it binds large fragments too weakly, to the slab and to each other. A star marks what is adsorbed. Energies are electronic, with no zero-point energy unless they say so. PET-MAD ran with D3 dispersion. The slab is Ru100, with its lowest 50 atoms held, in a cell of 1.59 nm² by 27.5 Å, with a dipole correction. Its k-mesh is 2×2 shifted for structures and 3×3 shifted for energies, which are extrapolated from a Gaussian smearing of 0.2 eV. Each energy had a search for lower electronic states. rev-vdW-DF2's also tested for a magnet, and the other methods have spin only where it found one. In a bond or a structure the slab's atoms are marked (s) and the layer's (l), and z is from the slab's highest atom under the layer alone. Atoms count as bonded within 1.22 times the sum of their covalent radii plus 0.1 Å, and hollows of different stacking aren't told apart. Wavenumbers are with the slab held still, so by the reduced mass the stretch of a bond to one of its atoms is too low, by up to about half where that atom is much the lighter. The layer is held still too, so the stretch of a heavy atom's bond to one of its light atoms can be several times too low. The layer's copies are spectators, and whatever the equation names is added to them. Every structure has that same count, which stay whole on the slab but are arranged anew, and its energy is taken against the layer alone, as its own search arranged it, which needn't be the lowest way. What is added can squeeze the spectators into the rest of a small cell, which can cost more than on a wide face at this coverage. Only a metal atom that is added, bare or in a complex, may bond to spectators, and not if one of its ligands is their like. Any other bond to one counts as another species, and so as another step. Whether such a layer would form, or last at a process's temperature, isn't tested here. Each reactant and product is at its lowest found, in a cell of its own with the whole layer. But Ru(MeCp)2* was sought by landing the free molecule, so a lower form may lie behind a barrier. A path may pass through such a form, and the values still count from the given one.", "the_layer_alone_in_rev-vdW-DF2": {"copies_by_their_bonds": {"C to 1 Ru (×5)": 2}}, "search": "The learned potential PET-MAD began 64 scans, tried tops in 112 further arrangements of the spectators, and refined the lowest. A further search put DFT's top on the clean face among the spectators. DFT tried only the lowest few paths, and a lower one may exist. Moves between sites, of the spectators too, are taken to be faster than the step.", "known_errors": ["Against 15 barriers of small molecules on Ru, Rh, Ir and NiAl, derived from measurements (three are those of functionals that match molecular beams, one of them RPBE), the mean absolute error was 0.41 eV (46% of the mean size) in rev-vdW-DF2, 0.50 (55%) in r²SCAN+rVV10, 0.35 (39%) in optB88-vdW and 0.16 (18%) in RPBE. On average rev-vdW-DF2 put the 7 from the gas 0.56 eV (77%) too low, the 5 splittings on the surface 0.29 eV (31%) too low and the 3 recombinations 0.28 eV (22%) too high. In rev-vdW-DF2, 29 differences between them of over 0.2 eV (0.87 on average) were 58% off, and 86% had the right sign. So rev-vdW-DF2 missed our pass mark (0.2 eV and 25%, with differences under 50% off and 85% right in sign). RPBE met it. Trends between faces are barely tested. No measured case had a halogen, a precursor or a large ligand, or was on Mo or a silicide.", "In all 26 whole reactions that were checked against tabulated enthalpies (of metal halides, carbonyls and RuO₄), all four methods put the way from the gaseous precursor to the film too far uphill, by a mean 1.6 to 1.9 eV a molecule (47% to 57% of the mean size). Their spread doesn't show this error, and how it's shared among the steps is unknown.", "That check is of clean faces. Among spectators only two values were checked, water's binding among O on Ru and CO's barrier to burning among O on Rh (with 0.44 of a layer, against the measured 0.5), and the mean absolute error was 0.18 eV (20% of the mean size) in rev-vdW-DF2, 0.33 (37%) in r²SCAN+rVV10, 0.18 (21%) in optB88-vdW and 0.27 (30%) in RPBE. These are too few for a pass.", "A lower arrangement may exist. A fragment that is no step's reactant has seldom had such a start.", "Of 161 random states and tops on covered faces, a search twice as long from another seed found one lower by over 0.1 eV for 29 (18%), by 1.12 eV at most, and only a higher one for 25. It found one for 1 of the 2 that had none.", "In 14 random cases with no spin in the narrower cells, VASP's r²SCAN+rVV10 gave the saddles' heights over their two ends within 0.008 eV of this program's on average (1.0% of their mean size), and 0.04 eV at worst."], "outcome": "The top is a saddle that was converged on DFT's forces, with a negative curvature along its mode. DFT relaxations from its two sides gave the structures before and after it. Those could stop at 0.05 eV/Å, so either may be a shelf and no true minimum. It's the highest point of a path of several stages, not all of which DFT followed. The reactants are still whole on both sides of this saddle, so it only changes how they're bound. ", "top_above_the_reactants_eV": {"covered": {"rev-vdW-DF2": 1.46, "r²SCAN+rVV10": 1.55, "optB88-vdW": 1.47, "RPBE": 1.62, "range": "0.16 eV, 10% of their mean size (0.09 eV without RPBE)"}, "clean": {"rev-vdW-DF2": 1.23, "r²SCAN+rVV10": 1.26, "optB88-vdW": 1.27, "RPBE": 1.43}}, "top_above_the_free_molecule_eV": {"covered": {"rev-vdW-DF2": 0.47, "r²SCAN+rVV10": 0.25, "optB88-vdW": 0.45, "RPBE": 2.58, "range": "2.33 eV, 249% of their mean size (0.22 eV without RPBE)", "signs": "agree"}, "clean": {"rev-vdW-DF2": -0.07, "r²SCAN+rVV10": -0.37, "optB88-vdW": 0.0, "RPBE": 1.92}}, "rise_of_the_top_from_the_clean_face_eV": {"rev-vdW-DF2": 0.54, "r²SCAN+rVV10": 0.63, "optB88-vdW": 0.44, "RPBE": 0.66, "range": "0.22 eV, 39% of their mean size (0.19 eV without RPBE)", "signs": "agree"}, "rates": {"about": "By transition-state theory, at kT/h over the highest in free energy of the top and the two sides, with no tunnelling, diffusion or count of equivalent paths. Where two fragments meet, a constant is per site, and is to be multiplied by both coverages. The adsorbate's atoms vibrate harmonically on a rigid slab, with imaginary modes and those under 50 cm⁻¹ raised to that, which understates the entropy of what is loosely bound. They leave out the layer's own vibrations and the entropy of its arrangements. The products apart have no energy here, so no rise to them is counted.", "°C": [200, 300, 400], "forward": {"rev-vdW-DF2_zero_point_change_to_the_top_eV": -0.1, "rev-vdW-DF2_prefactor_over_the_top_at_300_°C_per_s": "1.0e+13", "log10_rate_constant_per_s": {"rev-vdW-DF2": [-1.5, 1.1, 2.9], "r²SCAN+rVV10": [-2.5, 0.3, 2.2], "optB88-vdW": [-1.7, 1.0, 2.8], "RPBE": [-3.2, -0.3, 1.7], "range": [1.7, 1.4, 1.2], "range_without_RPBE": [1.0, 0.8, 0.7]}}, "from_the_gas": {"about": "Of an ideal gas that is trapped at every collision, and then either leaves or takes this step, on 15 sites a nm². It assumes a free way to where the path begins, which may be a ready hole in the layer, so the real chance may be orders of magnitude lower.", "collisions_per_site_and_s_at_10_Pa": [5000.0, 4600.0, 4200.0], "log10_chance_per_collision_if_the_way_in_is_free": {"rev-vdW-DF2": [-8.2, -7.5, -6.9], "r²SCAN+rVV10": [-5.9, -5.5, -5.2], "optB88-vdW": [-7.9, -7.2, -6.7], "RPBE": [-30.6, -25.9, -22.6], "range": [24.7, 20.4, 17.4], "range_without_RPBE": [2.3, 2.0, 1.7]}}}, "in_rev-vdW-DF2": {"apart": {"Ru(MeCp)2*": "C to 1 Ru (×2); C to 2 Ru; H to 1 Ru"}, "along_the_path": {"before": {"eV_against_the_top_on_the_structures_mesh": -1.4, "parting_Ru1–C11_Å": 2.24, "bonded": "C to 1 Ru (×2); C to 2 Ru; H to 1 Ru"}, "top": {"eV_against_the_top_on_the_structures_mesh": 0.0, "parting_Ru1–C11_Å": 2.21, "bonded": "C to 1 Ru (×5)"}, "after": {"eV_against_the_top_on_the_structures_mesh": -2.5, "parting_Ru1–C11_Å": 3.27, "bonded": "Ru to 3 Ru; C to 1 Ru (×5)"}}, "at_the_top": {"bonds_to_the_slab_Å": {"C6–Ru(s)": [2.28], "C7–Ru(s)": [2.29], "C9–Ru(s)": [2.24], "C11–Ru(s)": [2.19], "C13–Ru(s)": [2.2]}, "own_bonds_Å": {"C2–C6": 1.51, "C6–C7": 1.44, "Ru1–C9": 2.21, "C7–C9": 1.47, "Ru1–C11": 2.21, "C9–C11": 1.49, "Ru1–H12": 1.97, "C11–H12": 1.15, "C6–C13": 1.48, "C11–C13": 1.46, "Ru1–C19": 2.14, "C15–C19": 1.49, "Ru1–C20": 2.13, "C19–C20": 1.45, "Ru1–C22": 2.13, "C20–C22": 1.43, "Ru1–C24": 2.12, "C22–C24": 1.45, "Ru1–C26": 2.18, "C19–C26": 1.44, "C24–C26": 1.43}, "bader_charge_e": -0.31, "bader_charges_e": {"Ru1": 0.53, "C2": 0.03, "C6": -0.08, "C7": -0.11, "C9": -0.32, "C11": -0.28, "C13": -0.12, "C15": 0.03, "C19": -0.06, "C20": -0.1, "C22": -0.09, "C24": -0.09, "C26": -0.1}, "work_function_eV": {"the_layer_alone": 4.18, "with_it": 3.54}, "wavenumbers_cm-1": "108i 20 35 44 62 73 77 99 147 167 181 186 198 235 284 304 306 377 398 420 434 463 546 557 570 607 616 623 656 727 769 782 786 796 802 827 860 868 885 894 926 962 963 999 1006 1012 1016 1032 1039 1125 1181 1208 1223 1228 1245 1283 1321 1344 1345 1362 1370 1374 1415 1417 1419 1425 1447 2427 2726 2885 2906 2955 2963 3000 3009 3057 3083 3116 3120 3136 3142", "to_the_nearest_spectators_Å": ["H3–H(l) 2.09", "H8–H(l) 2.24"], "structure_Å": "Ru1 0.00 0.00 3.72; C2 1.85 4.29 3.00; H3 1.24 5.20 2.93; H4 2.88 4.55 2.69; H5 1.88 3.98 4.07; C6 1.28 3.17 2.18; C7 -0.13 2.88 2.12; H8 -0.87 3.55 2.54; C9 -0.32 1.42 2.05; H10 -1.30 0.89 1.94; C11 1.03 0.81 1.94; H12 1.27 -0.28 2.24; C13 2.02 1.88 2.07; H14 2.97 1.75 2.58; C15 -0.59 -3.19 3.79; H16 -0.96 -4.00 4.45; H17 0.41 -3.47 3.42; H18 -1.26 -3.13 2.92; C19 -0.56 -1.90 4.53; C20 -1.66 -0.96 4.65; H21 -2.63 -1.07 4.17; C22 -1.22 0.14 5.46; H23 -1.81 1.02 5.72; C24 0.15 -0.11 5.83; H25 0.78 0.55 6.43; C26 0.54 -1.39 5.31; H27 1.51 -1.86 5.42; Ru(s) 0.57 3.54 0.04; Ru(s) -0.80 1.19 -0.13; Ru(s) 1.96 1.17 -0.01; H(l) 0.06 6.87 2.48; H(l) -2.96 4.35 2.74"}}, "notes": ["On the clean face, the saddle's mode hardly changes the reacting Ru–C distance, so it's mainly another motion, such as a turn, a slide or an approach to the slab.", "In RPBE the reactant lies above the free molecule at this structure, so barriers and rates from that state mean little there."], "run_times": ["a search for a fragment's layers with the learned potential PET-MAD (217 atoms): 6,153 s on 16 vCPUs (AMD EPYC).", "anneals by molecular dynamics, and relaxations with a learned potential, and not DFT (126 atoms): 42 s on one shared H100.", "relaxations with a learned potential, and not DFT (126 atoms): 2 s on one shared H100.", "rev-vdW-DF2 relaxation of a slab in our DFT code, 4 runs (126 atoms): 467 to 825 s each on 16 vCPUs (AMD EPYC).", "rev-vdW-DF2 single point on a slab in our DFT code, with a search for lower electronic states, 4 runs (126 to 153 atoms): 97 to 1,224 s each on 16 vCPUs (AMD EPYC, Intel Xeon).", "a search for a fragment's poses with the learned potential PET-MAD (127 atoms): 1,724 s on 16 vCPUs (Intel Xeon).", "a search for a step's saddles with the learned potential PET-MAD, 3 runs (127 to 153 atoms): 1,572 to 7,691 s each on 16 vCPUs (AMD EPYC, Intel Xeon).", "a search for a fragment's poses among spectators with the learned potential PET-MAD (153 atoms): 767 s on 16 vCPUs (Intel Xeon).", "rev-vdW-DF2 search for a saddle and its ends in our DFT code, with the learned potential PET-MAD choosing the steps (153 atoms): 12,947 s on 16 vCPUs (Intel Xeon).", "r²SCAN+rVV10 single point on a slab in our DFT code, with a search for lower electronic states, 2 runs (126 to 153 atoms): 449 to 575 s each on 16 vCPUs (AMD EPYC, Intel Xeon).", "optB88-vdW single point on a slab in our DFT code, with a search for lower electronic states, 2 runs (126 to 153 atoms): 369 to 380 s each on 16 vCPUs (Intel Xeon).", "RPBE single point on a slab in our DFT code, with a search for lower electronic states, 2 runs (126 to 153 atoms): 103 to 187 s each on 16 vCPUs (AMD EPYC, Intel Xeon).", "rev-vdW-DF2 force constants of an adsorbate by finite differences in our DFT code, 5 runs (153 atoms): 2,004 to 2,480 s each on 16 vCPUs (Intel Xeon)."]}